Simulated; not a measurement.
{"formula": "SrAgAsO4", "space_group": "Cmcm", "property": "point defect", "of": {"defect": "Si on As's site"}, "method": {"name": "r²SCAN supercell at one k-point, searched from several starting structures in PBEsol, corrected for its size, and set against HSE06's band edges", "program": "VASP 6.6.1, with our DFT code for the band edges and the permittivity, and pydefect 0.10.1 for the correction", "known_error": "Twenty-four acceptors' levels were 0.26 eV from measured ones on average, and mostly too deep, and localised holes were up to 0.8 eV too deep; formation energies were 0.5 eV off for Schottky and Frenkel pairs, nearly all in halides, and a like calculation of neutral oxygen vacancies was 0.8 eV off."}, "notes": ["Charges from +1 to −1 were calculated, in a supercell of 84 atoms whose images lie 9.7 Å apart. There, at one mean-value k-point, away from Γ, VASP relaxed nine defect structures with PBEsol, and then, with r²SCAN, the best at each charge that the defect held. A relaxation stops, often at its first step in the second functional, once it is predicted to gain under 4 meV more in the first or 8 meV in the second, and that gain is counted. One that runs out of steps may have up to 50 meV left. The size correction (after Kumagai and Oba) uses a static permittivity of 7.4 to 13.7 by axis.", "The remaining notes are on the crystal's structure and ground state.", "r²SCAN puts Cu's and Ag's filled d levels too high, so such a compound's gap is typically 0.8 to 1.5 eV too narrow, and can close."], "caution": "Some of these results are doubtful; see the notes after them.", "structure": {"cell": {"a": 6.1, "b": 9.677, "c": 7.206}, "sites": [["Ag", "4c", 0, 0.3146, 0.25], ["Sr", "4a", 0, 0, 0], ["As", "4c", 0, 0.647, 0.25], ["O", "8f", 0, 0.2521, 0.5593], ["O", "8g", 0.2231, 0.541, 0.25]], "relaxed_in": "r²SCAN", "starting_structure": "a calculated one, made by putting other elements into a structure from the Materials Project or the Crystallography Open Database and relaxing it with the learned potential PET-OMat"}, "values": {"host_band_gap_eV": 3.12, "stable_charges": [0, -1], "further_charges_may_be_stable": true, "transition_levels": [{"charges": "0/-1", "above_valence_band_eV": 1.17, "below_conduction_band_eV": 1.95, "kind": "hole localised at the defect"}], "formation_energy_with_fermi_level_at_valence_band_top_eV": {"0": 1.57, "-1": 2.74}, "formation_energy_with_fermi_level_in_mid_gap_eV": 1.18, "growth_for_these_energies": {"chemical_potentials_from_elements_at_0_K_eV": {"Si": -7.48, "As": -2.89}, "in_equilibrium_with": ["the phases into which the crystal would decompose, in its place", "elemental Ag", "solid Sr₃(AsO₄)₂ from the Materials Project", "solid Ag₃AsO₄ (structure by analogy)", "solid SiO₂ from the Materials Project", "solid SrAs₂O₆ from the Materials Project"]}, "unpaired_electrons": {"0": 1, "-1": 0}, "capture_of_a_carrier": {"charge_before": 0, "captures": "electron", "zero_phonon_line_eV": 1.95, "relaxation_energy_eV": 1.0, "mean_phonon_energy_meV": 59, "huang_rhys_factor": 16.9, "classical_barrier_to_nonradiative_capture_eV": 0.22, "emission_peak_if_radiative_eV": 0.95, "emission_width_at_300_K_eV": 0.64}}, "ground_state": {"method": "r²SCAN", "program": "our DFT code", "energy_above_hull_meV_per_atom": 37, "magnetic_order": "none"}, "notes_on_the_results": {"notes": ["Aligned by the mean electrostatic potential, HSE06's valence-band top lies 0.83 eV below r²SCAN's, and its conduction-band bottom 0.41 eV above r²SCAN's, whose gap is 1.88 eV with the supercell's settings. Unless it is said below, a deep level stays put while those edges move, so its depth changes by that edge's shift.", "At the level (0/−1) the hole is localised on a single Ag (one with 4 O neighbours). Its energy is taken from the orbital that it empties, in the distorted cell with that orbital filled, since r²SCAN would spread it out, and moves with the valence-band top from r²SCAN to HSE06. It isn't known whether the defect can turn positive, since no starting structure put a second hole into the first one's distortion.", "At a charge of −1, it has 4 O at 1.64 Å, where As had 4 O at 1.69 Å. At a charge of 0 the defect has the localised hole. 55% of its orbital is on one Ag, with 34% in all on two O nearby. The Ag's 4 bonds to O, of 2.38 to 2.49 Å, shorten by between 0.00 and 0.29 Å. The Ag moves 0.23 Å relative to those neighbours.", "By these energies the crystal can't form from O₂ at 1000 K and 1 bar (−1.10 eV for O), so, of the growths that its competing phases allow, the one that needs the least of that gas is taken, whether or not it is the best. These energies put the crystal 37 meV per atom above its competing phases of other formulas, so it is taken as level with them, which narrows the chemical potentials' range or fixes them.", "At a charge of 0 the defect can capture an electron from the conduction-band bottom, which frees 1.95 eV. The atoms then move, by 3.1 amu^½ Å in mass-weighted distance, and give 1.00 eV to phonons, so the emission peaks at 0.95 eV. Of that relaxation, 0.34 eV is the correction for the cell's size, mostly for the ions' polarisation beyond it. The motion and its forces are only those within the cell. By the forces that set off that motion, the phonons' mean energy is 59 meV, and so the Huang–Rhys factor is 17. That makes the band 0.57 eV wide at half its height in the cold, and 0.64 eV at 300 K. The two states' parabolas cross 0.22 eV up, which is the classical barrier to capture without light. Any error in HSE06's gap passes into these energies. Stiff modes rule the phonons' mean energy, so the Huang–Rhys factor is a lower bound. In our tests in GaN, this method's emission peaks were 0.15 to 0.9 eV too low.", "By this method a hole also traps itself in the perfect crystal, by 0.76 eV, so no more than the rest of its depth binds it to the defect.", "With the Fermi level at the valence-band top, the formation energy is 2.80 eV at a charge of +1. By these runs that charge is never stable, and in a larger cell the defect may not keep it.", "With the Fermi level less than 0.39 eV below the conduction-band bottom its energy is below zero, so it would form until it had pushed the Fermi level back.", "Only the nearest neighbours are listed, so longer bonds may be left out. HSE06 often makes so wide a gap too narrow, by a few tenths of an eV or, in the widest, by over 2 eV, so levels may lie further from one edge or both than is given, and one just inside the true gap may be missed. The edges' error also passes into the formation energies of charged states, and of those with a shallow or localised carrier."]}, "run_times": {"this_property": ["Our DFT code, r²SCAN single point (14 atoms, 48 k-points): 7 s on 4 vCPUs (Intel Xeon).", "Our DFT code, HSE06 single point with band energies (14 atoms, 48 k-points, bands at 3 k-points): 52 s on 16 vCPUs (AMD EPYC).", "Our DFT code, r²SCAN single point with band energies (14 atoms, 90 k-points, bands at 4 k-points): 12 s on 4 vCPUs (Intel Xeon).", "Our DFT code, r²SCAN DFPT Γ-point phonons, permittivity and Born charges with their ground state (14 atoms, 72 k-points, further k-points of its own for the field's response): 6.0 min on 4 vCPUs (AMD EPYC 7R43).", "pydefect, finite-size charge corrections, 15 runs: 2 to 3 s each on 4 vCPUs, summing to 38 s.", "Its runs, timed or not, include those on the perfect crystal, and any on an element, but not those behind its hull of competing phases."]}}